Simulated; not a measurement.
{"formula": "UO2(SeO4)", "space_group": "P2_1/c", "property": "spin–orbit splittings at the band edges", "method": {"name": "r²SCAN with spin–orbit coupling", "program": "dft", "known_error": "In our tests on 11 semiconductors with no atom heavier than tellurium, r²SCAN's split-off energies were typically 5% under the measured ones (in Carrier and Wei, arXiv:cond-mat/0403409), while its gaps are usually too narrow, and its spin splittings have had only one test against measurement (Sakano et al., arXiv:1205.3005)."}, "notes": ["The bands, and so the gap, were made self-consistent with spin–orbit coupling, with no atom moved.", "The crystal has an inversion, which with time reversal keeps every level twofold, so no band's spins are split.", "Coordinates of k are in the reciprocal axes of the conventional cell.", "The remaining notes are on the crystal's structure and ground state.", "Where empty 5f levels set the gap, that in r²SCAN can be far narrower than a hybrid functional's, and we haven't tested it against measurement.", "With spin–orbit coupling a gap in r²SCAN is usually too narrow, so it needn't be nearer the real one than the gap without."], "caution": "The crystal's structure or ground state is in some doubt; see the notes after the results.", "structure": {"cell": {"a": 6.921, "b": 5.604, "c": 13.374, "beta": 104.11}, "sites": [["U", "4e", 0.1641, 0.2098, 0.3508], ["Se", "4e", 0.2972, 0.5505, 0.6121], ["O", "4e", 0.0745, 0.015, 0.7827], ["O", "4e", 0.1554, 0.7147, 0.1148], ["O", "4e", 0.1978, 0.1209, 0.0142], ["O", "4e", 0.2334, 0.5676, 0.91], ["O", "4e", 0.3235, 0.1062, 0.2183], ["O", "4e", 0.4847, 0.1413, 0.8988]], "relaxed_in": "r²SCAN", "starting_structure": "a calculated one from the Materials Project"}, "values": {"r²SCAN_gap_without_the_coupling_eV": 2.59, "r²SCAN_gap_with_the_coupling_eV": 2.21, "valence_top_at": "near k = (0.21, 0, −0.08)", "conduction_bottom_at": "near k = (0.13, 0, −0.25)", "valence_spin_splitting_meV": 0, "valence_spin_splitting_coefficient_α_eV_Å": 0, "conduction_spin_splitting_meV": 0, "conduction_spin_splitting_coefficient_α_eV_Å": 0}, "ground_state": {"method": "r²SCAN", "program": "dft", "energy_above_hull_meV_per_atom": 0, "magnetic_order": "none"}, "notes_on_the_results": {"notes": ["Without the coupling, neither edge is a threefold level that lies clear of the other bands, so no split-off energy is given.", "The remaining notes are on the crystal's structure and ground state.", "The ground state's band edges weren't searched for again with spin–orbit coupling, so its gap with that may be too wide."]}, "run_times": {"this_property": ["r²SCAN+SOC single point with band energies (32 atoms, 24 k-points, with a search for the band edges over many further k-points): 32 s on 16 vCPUs (AMD EPYC)."]}}